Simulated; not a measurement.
{"formula": "NaLi2TiF8", "space_group": "P2/m", "property": "relaxed structure and formation energy", "method": {"name": "r²SCAN", "program": "dft", "known_error": "On oxides and halides in our tests, it missed measured formation enthalpies by 0.07 eV per atom and volumes by 1% on average. Its competing phases and elements may have used any of our builds. Put on one zero, their energies agreed within 0.13 meV per atom in nine of ten, but about one magnetic run in fifty ended in another state."}, "notes": ["The hull is built from a list of measured and predicted phases of these elements, in the same method. Most of those were relaxed by a learned potential and then loosely by DFT, which in a few left the potential's cell as it was.", "In our tests the cohesive energies of 22 transition metals missed by 0.4 eV per atom on average, and a compound carries its elements' errors in proportion.", "A label such as F1 counts that element's sites, in the structure's order.", "The formation energy is relative to bcc Na, bcc Li, ω-Ti (lower in r²SCAN than its usual form) and F₂ molecules.", "Our list of phases has no other structure of this formula, so none was compared.", "Where the moments lie on non-metals, the gap in r²SCAN can be far narrower than a hybrid functional's.", "r²SCAN can choose the wrong magnetic order, or give one to a crystal that really has none."], "caution": "Some of these results are doubtful; see the notes after them.", "values": {"formation_energy_eV_per_atom": -3.106, "energy_above_hull_meV_per_atom": 42, "cohesive_energy_eV_per_atom": 4.44, "band_gap_eV": 2.15, "gap_is_direct": false, "least_direct_gap_eV": 2.21, "density_g_per_cm3": 2.82, "volume_Å3_per_atom": 11.6, "magnetic_order": "ferromagnetic", "kind_of_order_is_decided_in_this_method": false, "net_moment_μB_per_formula_unit": 1.0, "dimensions_of_bonding": 3, "is_polar": false, "nearest_neighbours_Å": {"Ti–F": 1.87, "F–F": 1.93, "Li–F": 2.0, "Na–F": 2.29}, "neighbours": {"Na": "6 F (4 at 2.29 and 2 at 2.31 Å) [NaF₆ octahedron, angles 68 to 112°]", "Li": "6 F (2 at 2.00, 2 at 2.02 and 2 at 2.03 Å) [LiF₆ octahedron, angles 57 to 108°]", "Ti": "6 F (4 at 1.87 and 2 at 1.88 Å) [TiF₆ octahedron, angles 87 to 93°]", "F1": "1 F at 1.93 Å, 2 Li at 2.02 Å and 1 Na at 2.31 Å", "F2": "1 Ti at 1.88 Å and 2 Li at 2.03 Å", "F3": "1 Ti at 1.87 Å, 1 Li at 2.00 Å and 1 Na at 2.29 Å"}, "shortest_distances_of_other_pairs_Å": {"Li–Li": 2.95, "Na–Ti": 3.25, "Li–Ti": 3.59, "Na–Li": 3.72}, "lowest_mixture_of_other_formulas": [{"formula": "Na3LiTi2F12", "space_group": "P-42_1c", "share_of_atoms": 0.5, "formation_energy_eV_per_atom": -3.478, "structure_is_from": "the Materials Project"}, {"formula": "Li2TiF6", "space_group": "P4_2/mnm", "share_of_atoms": 0.25, "formation_energy_eV_per_atom": -3.507, "structure_is_from": "the Materials Project"}, {"formula": "LiF", "space_group": "Fm-3m", "share_of_atoms": 0.167, "formation_energy_eV_per_atom": -3.171, "structure_is_from": "the Materials Project"}, {"formula": "F2", "space_group": "C2/c", "share_of_atoms": 0.083, "formation_energy_eV_per_atom": -0.048, "structure_is_from": "the Materials Project"}], "energy_above_that_mixture_meV_per_atom": 42}, "structure": {"cell": {"a": 4.591, "b": 6.499, "c": 4.663, "beta": 90.1}, "sites": [["Na", "1a", 0, 0, 0], ["Li", "2l", 0.5, 0.2731, 0.5], ["Ti", "1b", 0, 0.5, 0], ["F", "2m", 0.3362, 0, 0.3698], ["F", "2n", 0.278, 0.5, 0.2958], ["F", "4o", 0.2057, 0.2908, 0.8133]], "relaxed_in": "r²SCAN", "before_relaxation": {"source": "a calculated one from the Alexandria database", "space_group": "P2/m", "cell": {"a": 4.665, "b": 6.616, "c": 4.779, "beta": 90.21}, "sites": [["Na", "1a", 0, 0, 0], ["Li", "2l", 0.5, 0.2758, 0.5], ["Ti", "1b", 0, 0.5, 0], ["F", "2m", 0.3256, 0, 0.3849], ["F", "2n", 0.2722, 0.5, 0.2968], ["F", "4o", 0.2081, 0.2922, 0.8193]]}}, "notes_on_the_results": {"notes": ["DFT reaches this structure both by itself and after a learned potential has taken the relaxation's first steps. No distortion of lower symmetry was looked for, except any that an order of spins or orbitals brings, so the crystal may be unstable against one.", "Another state ties with parallel spins, which are shown by convention.", "The lowest orders that were compared lie within 1 meV per magnetic atom of each other, so in this method the crystal would order only below about 10 K, if at all, unless other pairs of spins couple more strongly.", "Through its 6 F, Na shares edges with 2 Ti, and corners with 8 Li. Through its 6 F, Li shares edges with 2 Li, and corners with 4 Na and 4 Ti. Through its 6 F, Ti shares edges with 2 Na, and corners with 8 Li.", "The magnetic order is undecided, since the lowest states are too close to rank with confidence.", "The gap depends on the order: in r²SCAN and on the same k-points, another state, with opposed spins and no net moment, has a gap that is 0.08 eV wider.", "The band gap is indirect, from the zone-boundary point k = (0.5, 0.5, −0.5) to the zone-boundary point k = (0.5, 0, 0). Both edges of the gap belong to the minority spin. The least direct gap within one spin lies at the zone-boundary point k = (0.5, 0, 0). Here k is in the reciprocal axes of the conventional cell."]}, "run_times": {"relaxation_and_ground_state": ["The learned potential PET-MAD, first guess at the structure, which DFT may not use (12 atoms): 11 s on 4 vCPUs (AMD EPYC).", "r²SCAN single point, 15 runs: from 5 s (12 atoms, 54 k-points, light settings) to 21 s (24 atoms, 32 k-points, spin-polarised, light settings) on 4 vCPUs (Intel Xeon), summing to 3.2 min.", "r²SCAN single point (24 atoms, 128 k-points, spin-polarised): 26 s on 16 vCPUs (Intel Xeon).", "r²SCAN relaxation, 3 runs (12 atoms, spin-polarised): from 9 s (256 k-points, 2 steps) to 16 s (150 k-points, 7 steps) on 16 vCPUs (Intel Xeon), summing to 40 s.", "r²SCAN relaxation (12 atoms, 36 k-points, spin-polarised, 6 steps): 16 s on 4 vCPUs (Intel Xeon).", "r²SCAN single point, 8 runs (spin-polarised, light settings): from 17 s (24 atoms, 24 k-points) to 40 s (24 atoms, 3×3×3 k-mesh) on 4 vCPUs (Intel Xeon), summing to 3.7 min.", "r²SCAN single point with band energies, 2 runs (12 atoms, 256 k-points, spin-polarised): 9 s (bands at 29 k-points) and 13 s (bands at 158 k-points) on 16 vCPUs (Intel Xeon).", "Together these used 53 vCPU-minutes."]}}